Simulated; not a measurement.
{"formula": "ScNb2Zn6", "space_group": "P6/mmm", "property": "relaxed structure and formation energy", "method": {"name": "r²SCAN", "program": "dft", "known_error": "On alloys and other crystals with few anions or none in our tests, it missed measured formation enthalpies by 0.05 eV per atom and volumes by 1.5% on average. Its competing phases and elements may have used any of our builds. Put on one zero, their energies agreed within 0.13 meV per atom in nine of ten, but about one magnetic run in fifty ended in another state."}, "notes": ["A learned potential took the relaxation's first steps, and DFT finished it. No distortion of lower symmetry was looked for, except any that an order of spins or orbitals brings, so the crystal may be unstable against one.", "The hull is built from a list of measured and predicted phases of these elements, in the same method. Most of those were relaxed by a learned potential and then loosely by DFT, which in a few left the potential's cell as it was.", "In our tests the cohesive energies of 22 transition metals missed by 0.4 eV per atom on average, and a compound carries its elements' errors in proportion.", "The states at the Fermi level are averaged over about 0.1 eV.", "The formation energy is relative to hcp Sc (ferromagnetic in r²SCAN, unlike the real metal; the moments lower that metal by about 40 meV per Sc atom), bcc Nb and hcp Zn.", "Our list of phases has no other structure of this formula, so none was compared."], "caution": "Some of these results are doubtful; see the notes after them.", "structure": {"cell": {"a": 7.367, "c": 3.007}, "sites": [["Sc", "1a", 0, 0, 0], ["Nb", "2c", "1/3", "2/3", 0], ["Zn", "6k", 0.3359, 0, 0.5]], "relaxed_in": "r²SCAN", "before_relaxation": {"source": "a calculated one from the Alexandria database", "space_group": "P6/mmm", "cell": {"a": 7.458, "c": 3.019}, "sites": [["Sc", "1a", 0, 0, 0], ["Nb", "2c", "1/3", "2/3", 0], ["Zn", "6k", 0.3357, 0, 0.5]]}}, "values": {"formation_energy_eV_per_atom": -0.183, "energy_above_hull_meV_per_atom": 108, "cohesive_energy_eV_per_atom": 3.04, "band_gap_eV": 0.0, "states_at_fermi_level_per_eV_per_atom": 0.53, "unenhanced_sommerfeld_coefficient_mJ_per_K2_per_mol_of_atoms": 1.25, "density_g_per_cm3": 7.32, "volume_Å3_per_atom": 15.7, "magnetic_order": "ferromagnetic", "kind_of_order_is_decided_in_this_method": false, "net_moment_μB_per_formula_unit": 0.5, "dimensions_of_bonding": 3, "is_polar": false, "nearest_neighbours_Å": {"Zn–Zn": 2.42, "Nb–Zn": 2.87, "Sc–Zn": 2.9}, "neighbours": {"Sc": "12 Zn at 2.90 Å and 2 Sc at 3.01 Å", "Nb": "12 Zn at 2.87 Å and 2 Nb at 3.01 Å", "Zn": "5 Zn (1 at 2.42, 2 at 2.47 and 2 at 3.01 Å), 4 Nb at 2.87 Å and 2 Sc at 2.90 Å"}, "lowest_mixture_of_other_formulas": [{"formula": "NbZn2", "space_group": "P6_3/mmc", "share_of_atoms": 0.667, "formation_energy_eV_per_atom": -0.232, "structure_is_from": "the Materials Project"}, {"formula": "ScZn2", "space_group": "P6/mmm", "share_of_atoms": 0.333, "formation_energy_eV_per_atom": -0.407, "structure_is_by_analogy": true}], "energy_above_that_mixture_meV_per_atom": 108}, "notes_on_the_results": {"notes": ["The magnetic order is undecided, since the lowest states are too close to rank with confidence. DFT often gives a metal weak moments that the real one lacks, so this one's may not be real."]}, "run_times": {"relaxation_and_ground_state": ["The learned potential PET-MAD, first guess at the structure, which DFT may not use (9 atoms): 8 s on 4 vCPUs (AMD EPYC).", "r²SCAN single point, 9 runs: from 8 s (9 atoms, 300 k-points, light settings) to 46 s (18 atoms, 150 k-points, spin-polarised, light settings) on 4 vCPUs (Intel Xeon), summing to 3.2 min.", "r²SCAN single point, 2 runs (18 atoms, 216 k-points, spin-polarised, light settings): 19 to 29 s each on 16 vCPUs (Intel Xeon).", "r²SCAN relaxation (9 atoms, 300 k-points, spin-polarised, 5 steps): 9 s on 16 vCPUs (Intel Xeon).", "r²SCAN single point with band energies (9 atoms, 784 k-points, bands at 156 k-points, spin-polarised): 16 s on 16 vCPUs (Intel Xeon).", "Together these used 33 vCPU-minutes."]}}